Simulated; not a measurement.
{"formula": "MnF3·3H2O", "space_group": "P2_1/c", "property": "orbital make-up of the electronic states", "method": {"name": "r²SCAN+U+rVV10 (U = 1.7 eV on Mn), with Löwdin's projections of the states", "program": "our DFT code", "known_error": "In our tests on eleven compounds of Cr to Ni, VASP's U, which acts on other orbitals than our DFT code's, gave the d states 1 to 9 points more of the valence edge, in one made the lowest empty state another band's, and moved the d states' centre up by up to 0.4 eV and the anion's p down by up to 0.6 in the five where those were compared, while another choice of orbitals often changes a share by 10 to 60% of itself."}, "notes": ["Our DFT code projects the states on free atoms' orbitals, made orthogonal by Löwdin's method, and our own script averages over energy, so counts and shares are approximate.", "A shell's centre is the mean energy of the middle 80% of its filled states, over all its element's atoms, and its marks are the means around their 10% and 90% points. Its count includes its share of the bonds, so a formally empty shell has one too.", "What a shell has below the lowest energy that is counted, as in the 2s bands of N, O and F, is left out, so its count can be short.", "Energies are from the valence-band top, and states are counted down to −12 eV. A shell may have gaps between its marks, so its centre is a mean and needn't be a level. Weight in a distant band can pull a mark far out, and the centre too.", "The U lowers the filled states of the shell that it acts on and raises the empty ones, so these figures depend on its size.", "The shares of the highest filled and the lowest empty state are means over any states that are degenerate with them. Those within 0.3 eV can differ, since a flatter band nearby can outweigh that state.", "The rest of the states lies in shells that aren't named, such as most elements' outer s, or in no orbital, as between the atoms. Most metals' empty p shells aren't projected on, so their neighbours' counts and shares take in part of that weight.", "The remaining notes are on the crystal's structure and ground state.", "In our tests on oxides, the gap in r²SCAN with a U missed measured ones by 0.5 eV on average, and was about as often too wide as too narrow.", "r²SCAN+U+rVV10 can choose the wrong magnetic order, or give one to a crystal that really has none."], "caution": "The crystal's structure or ground state is in some doubt; see the notes after the results.", "values": {"filled_shells": {"Mn 3d": {"electrons_per_atom": 4.8, "centre_eV": -3.88, "lower_mark_eV": -6.1, "upper_mark_eV": -1.0}, "O 2p": {"electrons_per_atom": 5.1, "centre_eV": -4.59, "lower_mark_eV": -8.2, "upper_mark_eV": -1.9}, "H 1s": {"electrons_per_atom": 0.3, "centre_eV": -7.71, "lower_mark_eV": -8.4, "upper_mark_eV": -5.2}, "F 2p": {"electrons_per_atom": 5.6, "centre_eV": -4.0, "lower_mark_eV": -6.0, "upper_mark_eV": -2.5}}, "shares_within_0.3_eV_of_the_valence_band_top_percent": {"Mn 3d": 49, "O 2p": 31, "F 2p": 14, "H 1s": 1, "the rest": 5}, "shares_within_0.3_eV_of_the_conduction_band_bottom_percent": {"Mn 3d": 63, "F 2p": 21, "O 2p": 10, "H 1s": 1, "the rest": 5}, "shares_of_the_highest_filled_state_percent": {"Mn 3d": 48, "O 2p": 32, "F 2p": 14, "H 1s": 1, "the rest": 5}, "shares_of_the_lowest_empty_state_percent": {"Mn 3d": 63, "F 2p": 20, "O 2p": 11, "H 1s": 1, "the rest": 5}, "other_spins_edge_below_the_valence_band_top_eV": 1.71, "other_spins_edge_above_the_conduction_band_bottom_eV": 1.9, "top_and_bottom_have_opposite_spins": false}, "structure": {"cell": {"a": 6.329, "b": 9.332, "c": 8.475, "beta": 99.73}, "sites": [["Mn", "2a", 0, 0, 0], ["Mn", "2d", 0.5, 0, 0.5], ["O", "4e", 0.0629, 0.0623, 0.7709], ["O", "4e", 0.2721, 0.6151, 0.5345], ["O", "4e", 0.3386, 0.1875, 0.3937], ["H", "4e", 0.0455, 0.5753, 0.8254], ["H", "4e", 0.2019, 0.046, 0.7384], ["H", "4e", 0.2631, 0.7195, 0.5162], ["H", "4e", 0.2596, 0.1844, 0.2848], ["H", "4e", 0.2565, 0.246, 0.4569], ["H", "4e", 0.378, 0.5976, 0.6319], ["F", "4e", 0.1478, 0.1555, 0.0884], ["F", "4e", 0.2429, 0.6061, 0.9758], ["F", "4e", 0.4582, 0.056, 0.702]], "relaxed_in": "r²SCAN+U+rVV10 (U = 1.7 eV on Mn)", "starting_structure": "a measured one from the Crystallography Open Database"}, "ground_state": {"method": "r²SCAN+U+rVV10", "program": "our DFT code", "energy_above_hull_meV_per_atom": 0, "magnetic_order": "ferromagnetic", "kind_of_order_is_decided_in_this_method": false}, "notes_on_the_results": {"notes": ["The remaining notes are on the crystal's structure and ground state.", "The magnetic order is undecided, since the lowest states are too close to rank with confidence.", "The electrons with a U may settle in several states, and this is the lowest that a search found in this cell."]}, "run_times": {"this_property": ["Our DFT code, r²SCAN+U+rVV10 single point with density of states (52 atoms, 36 k-points, 378-point k-mesh for the density of states, spin-polarised): 4.2 min on 16 vCPUs (Intel Xeon)."]}}